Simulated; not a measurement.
{"formula": "ZnV2O6", "space_group": "C2/m", "property": "effective masses", "method": {"name": "r²SCAN without spin–orbit coupling or phonons, as the bare bands' conductivity masses, averaged over each edge's carriers at 300 K", "program": "The DFT code and BoltzTraP2 26.3.1", "known_error": "We have no test on bands as narrow as its electrons', whose masses depend strongly on the functional, and whose real carriers often hop as small polarons, while in our tests the holes' masses of nine semiconductors were 13% off HSE06's."}, "notes": ["A carrier's mass is the harmonic mean over directions.", "The distance to the next band is the least at one k-point, among the states within 0.1 eV of the edge.", "Coordinates of k are in the reciprocal axes of the conventional cell.", "The remaining notes are on the crystal's structure and ground state.", "A measured crystal that otherwise matches it is reported with a distortion to a lower symmetry, which the calculated one lacks.", "In our tests on thirteen oxides of pentavalent V, the gap in r²SCAN was from 13% narrower than the measured one to 30% wider, and more often wider."], "values": {"electron_mass_mₑ": 3.8, "electron_masses_by_direction_mₑ": {"along b": 2.0, "at 9° from a": 5.2, "at 9° from the normal to the ab plane": 13}, "electron_density_of_states_mass_mₑ": 11, "effective_density_of_conduction_states_at_300_K_per_cm3": 8.8e+20, "conduction_bottom_at": "near k = (0.53, 0.38, −0.52)", "distance_to_the_next_conduction_band_eV": 0.02, "hole_mass_mₑ": 1.5, "hole_masses_by_direction_mₑ": {"at 6° from a": 0.98, "at 6° from the normal to the ab plane": 1.4, "along b": 3.8}, "hole_density_of_states_mass_mₑ": 2.8, "effective_density_of_valence_states_at_300_K_per_cm3": 1.2e+20, "valence_top_at": "zone-boundary point k = (0.5, 0.5, −0.5)", "distance_to_the_next_valence_band_eV": 0.54}, "structure": {"cell": {"a": 9.265, "b": 3.478, "c": 6.632, "beta": 110.34}, "sites": [["Zn", "2a", 0, 0, 0], ["V", "4i", 0.1959, 0, 0.6607], ["O", "4i", 0.0379, 0, 0.7276], ["O", "4i", 0.3059, 0, 0.4325], ["O", "4i", 0.3458, 0, 0.8888]], "relaxed_in": "r²SCAN", "starting_structure": "a calculated one from the Materials Project"}, "ground_state": {"method": "r²SCAN", "program": "dft", "energy_above_hull_meV_per_atom": 4, "magnetic_order": "none"}, "run_times": {"this_property": ["r²SCAN single point with band energies, 2 runs (9 atoms, 108 k-points): 4 s (bands at 1 k-point) and 9 s (bands at 164 k-points) on 4 vCPUs (AMD EPYC).", "r²SCAN single point with band energies, 4 runs (9 atoms, 108 k-points): from 7 s to 15 s (both of those: bands at 320 k-points) on 16 vCPUs, summing to 41 s.", "BoltzTraP2, band interpolation and Boltzmann transport (9 atoms, 4 bands, 683 irreducible k-points): 19 s on 4 vCPUs (AMD EPYC).", "Together these used 13 vCPU-minutes."]}}